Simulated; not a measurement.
{"formula": "TaTe4", "space_group": "P4/ncc", "property": "surface energy and work function", "of": {"face": "(1 0 1)", "termination": "Te (out of TaTe5), with half a plane of Ta2Te8 at 1.43 Å, Te at 2.45 Å, TaTe4 (out of TaTe5) at 2.73 Å and TaTe at 2.87 Å beneath it as cut"}, "method": {"name": "r²SCAN+rVV10 on a slab", "program": "dft"}, "notes": ["The cut isn't flat, but goes round some atoms.", "The cut breaks 5.7 Te–Te (2.93 to 3.09 Å) and 3.8 Ta–Te (2.97 to 2.98 Å) bonds per nm², for the two new faces together.", "The slab is bare and stoichiometric. A learned potential (PET-OMat) chose its cut and starting positions, from which r²SCAN+rVV10 relaxed it, with its middle held.", "The values leave out spin–orbit coupling."], "caution": "Some of these results are doubtful; see the notes after them.", "structure": {"origin_choice": 2, "cell": {"a": 9.272, "c": 20.661}, "sites": [["Ta", "4c", 0.25, 0.25, 0.0684], ["Ta", "4c", 0.25, 0.25, 0.2642], ["Ta", "4c", 0.25, 0.25, 0.4152], ["Te", "16g", 0.0062, 0.1652, 0.3354], ["Te", "16g", 0.0112, 0.1572, 0.9967], ["Te", "16g", 0.0355, 0.1533, 0.6662]], "relaxed_in": "r²SCAN+rVV10", "starting_structure": "a calculated one from the Materials Project", "slab": {"atoms": 120, "thickness_A": 16.9, "surface_cell": {"a": 9.27, "b": 22.65, "gamma": 90.0}}}, "values": {"surface_energy_J_per_m2": null, "work_function_eV": null}, "ground_state": {"method": "r²SCAN+rVV10", "program": "dft", "energy_above_hull_meV_per_atom": 0, "magnetic_order": "none"}, "notes_on_the_results": {"notes": ["More than 3.5 Å below the face, neighbouring atoms move 0.6 Å against each other as the slab relaxes, so it may no longer be a piece of this crystal. So its figures are unreliable, and none is given as a value."], "on_the_method": {"known_error": "None applies, since it gives no value."}}, "run_times": {"this_property": ["The learned potential PET-OMat, first guess at the structure, which DFT may not use (60 atoms): 13 s on 4 vCPUs (AMD EPYC).", "The learned potential PET-OMat, screening and relaxations of candidate slabs, 6 runs: from 10 s (at most 112 atoms) to 7.0 min (at most 129 atoms, 7 faces) on 16 vCPUs (AMD EPYC), summing to 14 min.", "r²SCAN+rVV10 relaxation in a fixed cell, 4 runs (120 atoms, cell with vacuum): from 4.0 min (6 k-points, 7 steps) to 8.3 min (8 k-points, 8 steps) on 16 vCPUs (AMD EPYC), summing to 24 min.", "r²SCAN+rVV10 single point, 7 runs: from 53 s (60 atoms, 150 k-points) to 6.3 min (120 atoms, 18 k-points, cell with vacuum) on 16 vCPUs (AMD EPYC), summing to 23 min.", "Together these used 16 vCPU-hours.", "These runs were for 4 cuts of its faces together."]}}